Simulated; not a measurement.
{"formula": "NbON", "space_group": "P2_1/c", "property": "point defect", "of": {"defect": "S on N's site"}, "method": {"name": "HSE06 supercell at one k-point, with the atoms held where r²SCAN left them after a search in PBEsol, and corrected for its size", "program": "VASP 6.6.1, with our DFT code for the band gap and the permittivities, and pydefect 0.10.1 for the correction", "known_error": "Twenty donors' levels were 0.13 eV from measured ones on average, but the eight deeper than 0.1 eV were 0.3 off and the worst 1.2."}, "notes": ["Charges from +1 to −1 were calculated, in a supercell of 96 atoms whose images lie 10.4 Å apart. There, at one mean-value k-point, away from Γ, VASP relaxed ten defect structures with PBEsol, and then, with r²SCAN, the best at each charge that the defect held. A relaxation stops, often at its first step in the second functional, once it is predicted to gain under 4 meV more in the first or 8 meV in the second, and that gain is counted. One that runs out of steps may have up to 50 meV left. The size correction (after Kumagai and Oba) uses a static permittivity of 22 to 40 by axis.", "Only the nearest neighbours are listed, so longer bonds may be left out.", "In such a compound of Nb, HSE06's gap may be too wide as well as too narrow, and the levels' depths err with it.", "The remaining notes are on the crystal's structure and ground state.", "The gap in r²SCAN is typically 20 to 30% too narrow, by our tests."], "caution": "Some of these results are doubtful; see the notes after them.", "structure": {"cell": {"a": 4.982, "b": 5.04, "c": 5.197, "beta": 99.72}, "sites": [["Nb", "4e", 0.2074, 0.0483, 0.2804], ["O", "4e", 0.4394, 0.1782, 0.6503], ["N", "4e", 0.0547, 0.7451, 0.5253]], "relaxed_in": "r²SCAN", "starting_structure": "a measured one from the Crystallography Open Database"}, "values": {"host_band_gap_eV": 2.76, "stable_charges": [1, 0], "further_charges_may_be_stable": true, "transition_levels": [{"charges": "+1/0", "above_valence_band_eV": null, "below_conduction_band_eV": null}]}, "ground_state": {"method": "r²SCAN", "program": "our DFT code", "energy_above_hull_meV_per_atom": 0, "magnetic_order": "none"}, "notes_on_the_results": {"notes": ["VASP then ran HSE06 on two of the defect's structures and on the perfect cell, with the atoms held. Those are the states that were stable in r²SCAN or might become so, and the hybrid hasn't tested any other charge. The valence-band top is the perfect cell's highest level, moved by r²SCAN's step from its k-point to the true top, and the gap of 2.8 eV is HSE06's by our DFT code.", "A carrier is widely spread in the hybrid. In so small a cell its exchange with itself and the size correction then make its level too deep, so that isn't settled.", "As the Fermi level rises through the gap, the defect's charge goes from +1 to 0. (+1/0) isn't settled, and came out 2.57 eV above the valence-band top and 0.19 eV below the conduction-band bottom. No negative state was found to be stable in the gap (but no starting structure put a second electron into the first one's distortion).", "Counting from the valence-band top, the study from r²SCAN's energies, in the same gap, has (+1/0) at 2.70 eV. That study's energy at a charge of 0 isn't plain r²SCAN's, whose self-interaction tends to spread a carrier. The trapped electron's energy is taken from its orbital, as calculated in the same structure without that carrier. Not all of that study's levels are settled.", "At a charge of +1, it has 4 Nb at 2.29 to 2.39 Å, 4 N at 2.60 to 2.68 Å and 4 O at 2.64 to 2.78 Å, where N had 4 Nb at 2.04 to 2.20 Å, 4 O at 2.51 to 2.91 Å and 4 N at 2.53 to 2.63 Å, and lies 0.3 Å off the site. At a charge of 0, with one unpaired electron and 52% of the atoms' spin on two Nb, it has 4 Nb at 2.27 to 2.40 Å, 4 N at 2.59 to 2.71 Å and 3 O at 2.62 to 2.76 Å, where N had 4 Nb at 2.04 to 2.20 Å, 3 O at 2.51 to 2.85 Å and 4 N at 2.53 to 2.63 Å, and lies 0.3 Å off the site.", "At a charge of 0, HSE06 leaves a force of 1.2 eV/Å, net of any in the perfect cell, on an atom, so that state might gain up to some tenths of an eV by relaxing. At a charge of 0 a carrier has a wide orbital, which in so small a cell gains up to 0.13 eV too much by exchange with itself, so it may be bound that much less.", "At a charge of −1 the extra electrons spread widely from each of the search's usual starting structures that settled in PBEsol, whose conduction band lies too low. So four distorted starting structures were relaxed again at a k-point where that band lies 0.21 eV higher. None gave a settled structure with those electrons localised in the gap. A DX centre isn't ruled out."]}, "run_times": {"this_property": ["Our DFT code, r²SCAN single point (12 atoms, 80 k-points): 10 s on 4 vCPUs (Intel Xeon Platinum 8488C).", "Our DFT code, HSE06 single point with band energies (12 atoms, 80 k-points, bands at 5 k-points): 65 s on 16 vCPUs (AMD EPYC).", "Our DFT code, r²SCAN single point with band energies (12 atoms, 160 k-points, bands at 4 k-points): 11 s on 4 vCPUs (AMD EPYC).", "Our DFT code, r²SCAN DFPT Γ-point phonons, permittivity and Born charges with their ground state (12 atoms, 120 k-points, further k-points of its own for the field's response): 26 s on 16 vCPUs (AMD EPYC).", "pydefect, finite-size charge corrections, 16 runs: 2 to 5 s each on 4 vCPUs, summing to 43 s.", "Its runs, timed or not, include those on the perfect crystal, and the semilocal search for the defect's structures."]}}